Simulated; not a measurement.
{"formula": "HgZn(AsO4)(OH)", "space_group": "Pnma", "property": "Bader charges", "method": {"name": "r²SCAN, with Bader's analysis of the density", "program": "our DFT code", "known_error": "In our tests on over 100 crystals, our DFT code's and VASP's mean charges of an element differed by 0.01 e in the median, and by about 0.3 e at most, in perchlorates, where our DFT code's match a calculation with all the electrons."}, "notes": ["Sites are numbered by element in the order of the structure's list, and are given only where an element's atoms differ by 0.05 e or more.", "A Bader charge is not an oxidation state: in a salt it's usually smaller, and in an alloy it also counts how the atoms share the space.", "Our own script averages the atoms' charges, and gives any maximum of the density on a bond between two like atoms of a non-metal or metalloid to those atoms.", "The values leave out spin–orbit coupling.", "The remaining notes are on the crystal's structure and ground state.", "The gap of an oxide of Zn, Cd, In or tetravalent Sn in r²SCAN is often half the real one."], "values": {"mean_charges_e": {"Hg": 1.15, "Zn": 1.43, "H": 0.62, "As": 2.8, "O": -1.2}, "charges_of_unlike_sites_e": {"O1": -1.17, "O2": -1.26, "O3": -1.14, "O4": -1.21}, "mean_basin_volumes_Å3": {"Hg": 19.0, "Zn": 8.6, "H": 1.9, "As": 7.8, "O": 13.5}}, "structure": {"cell": {"a": 7.713, "b": 6.267, "c": 8.679}, "sites": [["Hg", "4c", 0.1075, 0.25, 0.3302], ["Zn", "4a", 0, 0, 0], ["H", "4c", 0.2583, 0.25, 0.0519], ["As", "4c", 0.15, 0.25, 0.6858], ["O", "4c", 0.1386, 0.25, 0.0874], ["O", "4c", 0.3351, 0.25, 0.5788], ["O", "4c", 0.4888, 0.25, 0.9517], ["O", "8d", 0.136, 0.024, 0.7913]], "relaxed_in": "r²SCAN", "starting_structure": "a measured one from the Crystallography Open Database"}, "ground_state": {"method": "r²SCAN", "program": "our DFT code", "energy_above_hull_meV_per_atom": 0, "magnetic_order": "none"}, "run_times": {"this_property": ["Our DFT code, r²SCAN single point with Bader charges (36 atoms, 96 k-points): 16 s on 16 vCPUs (AMD EPYC)."]}}